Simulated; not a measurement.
{"formula": "HoPt2", "space_group": "Fd-3m", "property": "relaxed structure and ground state", "method": {"name": "vdW-DF-cx", "program": "VASP 6.6.1", "in_general": "The crystal is relaxed with density functional theory in VASP, a plane-wave PAW code, using vdW-DF-cx, a nonlocal van der Waals functional, with spin. DFT starts from a learned potential's guess (PET-MAD or PET-OMat) where that lies near the starting structure, and from the starting structure too where the guess goes far. A few collinear magnetic orders are tried wherever a moment survives, and the relaxation keeps the starting symmetry unless such an order lowers it. All this is at 0 K, for perfectly ordered crystals, without zero-point energy, spin–orbit coupling or a Hubbard U. VASP gives the energies, forces and stresses, and our own optimiser moves the atoms and the cell, with the stress corrected for the finite cutoff.", "caveats": ["Holding 4f in the core can leave false steps in formation energy against La and Lu, which keep it in the valence. We haven't measured them in vdW-DF-cx. A frozen 4f shell overstates the lanthanides' contraction. In our r²SCAN tests against measured cells, insulators' volumes were typically 2% too large with Pr or Nd and 1 to 2% too small with Dy to Tm, against 0.5% too large with Y, La or Lu.", "Our PAW files hold the 4f electrons of Ho in the core, as those of a trivalent ion, so its 4f moments and levels are left out unless a method treats that shell by name."]}, "notes": ["Ho is calculated as trivalent, with its 4f electrons held in the core, so their moment and levels are left out.", "Holding 4f in the core can leave false steps in formation energy against La and Lu, which keep it in the valence. We haven't measured them in vdW-DF-cx. A frozen 4f shell overstates the lanthanides' contraction. In our r²SCAN tests against measured cells, insulators' volumes were typically 2% too large with Pr or Nd and 1 to 2% too small with Dy to Tm, against 0.5% too large with Y, La or Lu."], "values": {"volume_Å3_per_atom": 18.14, "density_g_per_cm3": 16.94, "formation_energy_eV_per_atom": -1.13, "band_gap_eV": 0.0, "magnetic_order_without_4f_moments": "none"}, "structure": {"origin_choice": 2, "cell": {"a": 7.579}, "sites": [["Ho", "8a", 0.125, 0.125, 0.125], ["Pt", "16d", 0.5, 0.5, 0.5]], "relaxed_in": "vdW-DF-cx", "starting_structure": "a measured one from the Crystallography Open Database", "before_relaxation": {"space_group": "Fd-3m", "origin_choice": 2, "cell": {"a": 7.586}, "sites": [["Ho", "8a", 0.125, 0.125, 0.125], ["Pt", "16d", 0.5, 0.5, 0.5]]}}, "measured": ["Measured at an unlisted temperature: a = 7.586 Å (Transactions of the Metallurgical Society of AIME 236, 1509, 1966; COD 1537883). The relaxed volume is 0.3% smaller."], "notes_on_the_results": {"notes": ["Relaxed HoPt₂: space group Fd-3m, 6 atoms in the primitive cell, 18.14 Å³ per atom, 16.94 g/cm³", "Neighbours: Ho has 12 Pt at 3.14 Å and 4 Ho at 3.28 Å. Pt has 6 Pt at 2.68 Å and 6 Ho at 3.14 Å [icosahedron].", "Formation energy: −1.130 eV per atom, from hcp Ho (space group P6_3/mmc) and fcc Pt (space group Fm-3m).", "Magnetism: no moments. No lower state came from starting with parallel spins. Ho's 4f moment is left out, since its 4f electrons are held in the core.", "Band gap (vdW-DF-cx): none, so it is a metal. The density of states at the Fermi level, averaged over about 0.1 eV, is 0.53 per eV per atom."]}, "run_times": {"this_calculation": ["The learned potential PET-OMat, first guess at the structure, which DFT may not use (6 atoms): 7 s on 4 vCPUs (AMD EPYC).", "VASP, vdW-DF-cx single point, 4 runs (6 atoms): from 18 s (6×6×6 k-mesh, light settings) to 48 s (6×6×6 k-mesh, spin-polarised, light settings) on 16 vCPUs, summing to 2.1 min.", "The learned potential PET-OMat, finite-difference Hessian to precondition DFT's relaxation (6 atoms): 9 s on 4 vCPUs (AMD EPYC).", "VASP, vdW-DF-cx relaxation (6 atoms, 6×6×6 k-mesh, 3 steps): 63 s on 16 vCPUs (AMD EPYC).", "VASP, vdW-DF-cx single point with band energies (6 atoms, 432 k-points, bands at 45 k-points): 50 s on 16 vCPUs (AMD EPYC).", "Together these used 65 vCPU-minutes."]}}